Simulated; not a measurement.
{"formula": "Cs2CeCl4F2", "space_group": "C2/m", "property": "refractive index and optical absorption", "method": {"name": "r²SCAN+rVV10 by independent particles, moved to HSE06's gap, without excitons, local fields, phonons or spin–orbit coupling", "program": "dft", "known_error": "In our tests on 54 crystals with direct gaps over 1.2 eV, it missed the refractive index measured below the gap by 3% on average, while Abbe numbers were about a quarter too high, and absorption near the edge was often only half the measured."}, "notes": ["r²SCAN+rVV10 misplaces the f levels of Ce, so the transitions from or to them are unreliable.", "The onsets share the error of HSE06's gap. In our three tests on gaps that end in an empty f level, HSE06 without spin–orbit coupling lay 0 to 1.1 eV above the measured optical gap.", "Coordinates of k are in the reciprocal axes of the conventional cell.", "The remaining notes are on the crystal's structure and ground state.", "The gap of a halide in r²SCAN+rVV10 is typically 25 to 35% too narrow, by our tests."], "caution": "Some of these results are doubtful; see the notes after them.", "structure": {"cell": {"a": 11.936, "b": 7.576, "c": 5.843, "beta": 100.42}, "sites": [["Cs", "4i", 0.3341, 0, 0.6782], ["Ce", "2a", 0, 0, 0], ["Cl", "8j", 0.1007, 0.2534, 0.7945], ["F", "4i", 0.1398, 0, 0.2736]], "relaxed_in": "r²SCAN+rVV10", "starting_structure": "a calculated one, made by putting other elements into a structure from the Materials Project or the Crystallography Open Database and relaxing it with the learned potential PET-OMat"}, "values": {"refractive_index_at_long_wavelengths": 1.71, "electronic_permittivity": 2.91, "refractive_index_at_589_nm": 1.75, "refractive_index_at_589_nm_by_polarisation": {"at 49° from c": 1.66, "at 39° from a": 1.78, "along b": 1.8}, "birefringence_at_long_wavelengths": 0.103, "birefringence_at_589_nm": 0.135, "abbe_number": 20, "onset_of_direct_absorption_at_1_per_μm_eV": 3.59, "onset_above_band_gap_eV": 0.19, "onset_of_direct_absorption_at_10_per_μm_eV": 3.65, "direct_absorption_at_589_nm_per_μm": 0, "efficiency_of_an_ideal_solar_cell_0.5_μm_thick_by_direct_absorption_percent": 1.0}, "ground_state": {"method": "r²SCAN+rVV10", "program": "dft", "energy_above_hull_meV_per_atom": 27, "magnetic_order": "none"}, "notes_on_the_results": {"notes": ["Every transition is moved up by 1.40 eV, which makes the least direct gap 3.41 eV, as in HSE06. That is also its band gap.", "The transition across r²SCAN+rVV10's least direct gap, at a point near k = (0.11, 0, 0.33), is forbidden or nearly so: its Kane energy 2|p|²/m is under 0.01 eV. No transition at that point up to 3.0 eV higher has a mean Kane energy of 1 eV.", "Some polarisation reaches 1 per μm at 3.57 eV, and at 3.71 eV all of them do, a spread of 0.14 eV. The first polarisation lies at 38° from c and the last at 49° from c, 87° apart.", "Up to 10 eV, the mean ε₂, smoothed by 0.1 eV, has 6 peaks, of which the lowest in energy and the most prominent are 1.4 at 3.7 eV, 2.2 at 5.4 eV, 0.69 at 6.7 eV and 2.6 at 7.7 eV.", "Spin–orbit coupling, which is left out, narrows the band gap by 0.07 eV, and may move the onsets by as much."]}, "run_times": {"this_property": ["HSE06 single point with band energies (9 atoms, 36 k-points, bands at 5 k-points): 2.5 min on 16 vCPUs (Intel Xeon).", "r²SCAN+rVV10 single point with independent-particle optics (9 atoms, 64 k-points, 95 bands, k·p interpolation between the k-points): 64 s on 4 vCPUs (Intel Xeon).", "r²SCAN+rVV10 single point with independent-particle optics (9 atoms, 64 k-points, 1 k-point for the optics, 30 empty bands): 44 s on 4 vCPUs (Intel Xeon).", "Together these used 47 vCPU-minutes."]}}